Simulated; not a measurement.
{"formula": "As2SeS2", "space_group": "P2_1/c", "property": "lattice thermal conductivity", "of": {"temperature_K": 300}, "method": {"name": "the phonons' Boltzmann equation with three-phonon, four-phonon and isotope scattering, and wave-like tunnelling between branches, on forces from r²SCAN+rVV10", "program": "The DFT code, phono3py 4.13 and FourPhonon 1.3, with our own scripts for the force constants", "known_error": "In our test of r²SCAN+rVV10 near 300 K on 14 crystals of layers or chains, and none of molecules, it was typically a factor of 1.4 from the measured value, and mostly too high."}, "notes": ["Se and S are ordered here on sites with like surroundings, over which a real sample may mix them at random. The conductivity is the ordered model's. Scattering by disorder is left out, so the disordered alloy's may be several times lower, above all where it mixes unlike masses.", "The conductivity is a mean over directions, for the perfect lattice as it is at 0 K, whether or not that survives to this temperature.", "The force constants were fitted to the forces in 70 randomly displaced supercells, with Born charges found by perturbation theory with r²SCAN.", "Across weak bonds the value is the least sure: in three layered crystals, other random supercells moved it by 11 to 24%, and the ratio of the best direction to the worst by up to 37%.", "The strongest bonds set the cubic forces' share, which says little of a loosely held atom.", "The carriers' medians are weighted by the heat that each mode carries, and that of the free path needn't be the product of the other two. These medians follow whichever modes still carry the heat, so more scattering can raise them.", "The carriers' speed along a direction is only its part that way, and the figures that name no direction are of the mean.", "Branches are counted from the lowest at each wavevector.", "The phonons' mesh has 325 wavevectors, and a listed mode's share of the heat is that of all its equivalent wavevectors together. The modes nearest Γ also stand for the longer waves that the mesh misses, so their shares, and those of the lowest frequencies, depend on the mesh.", "Tunnelling between branches is in the conductivity, and is left out of the shares of the heat and of the medians.", "An element's sites are numbered in the order in which the structure lists them.", "Wavevectors q are in the reciprocal axes of the conventional cell.", "The remaining notes are on the crystal's structure and ground state.", "The gap in r²SCAN+rVV10 is typically 20 to 30% too narrow, by our tests."], "caution": "The crystal's structure or ground state is in some doubt; see the notes after the results.", "structure": {"cell": {"a": 4.483, "b": 9.459, "c": 11.922, "beta": 107.48}, "sites": [["As", "4e", 0.053, 0.1288, 0.2786], ["As", "4e", 0.288, 0.673, 0.9832], ["Se", "4e", 0.1803, 0.0825, 0.6633], ["S", "4e", 0.0603, 0.7044, 0.5987], ["S", "4e", 0.3688, 0.6313, 0.3831]], "relaxed_in": "r²SCAN+rVV10", "starting_structure": "a calculated one from the Materials Project"}, "values": {"conductivity_W_per_m_K": 1.5, "conductivity_by_axis_W_per_m_K": {"a": 0.84, "b": 1.3, "c": 2.3}, "principal_conductivities_W_per_m_K": [0.72, 1.3, 2.3], "isotopically_pure_conductivity_W_per_m_K": 1.5, "conductivity_in_100_nm_grains_W_per_m_K": 1.1, "conductivity_by_axis_within_one_100_nm_grain_W_per_m_K": {"a": 0.62, "b": 1.0, "c": 1.7}, "frequency_below_which_heat_is_carried_in_100_nm_grains_cm-1": {"50%": 37, "90%": 142}, "percent_of_heat_by_the_lowest_three_branches_in_100_nm_grains": 58, "lattice_thermal_diffusivity_mm2_per_s": 0.92, "isochoric_heat_capacity_MJ_per_m3_K": 1.58, "heat_carriers": {"median_free_path_nm": 28, "median_speed_km_per_s": 1.7, "median_lifetime_ps": 14, "percent_of_heat_capacity_that_carries_half_the_heat": 0.73}, "heat_carriers_along_the_best_direction": {"median_speed_km_per_s": 1.6, "median_lifetime_ps": 15, "percent_of_heat_capacity_that_carries_half_the_heat": 0.44}, "heat_carriers_along_the_worst_direction": {"median_speed_km_per_s": 1.1, "median_lifetime_ps": 14, "percent_of_heat_capacity_that_carries_half_the_heat": 0.43}, "frequency_below_which_heat_is_carried_cm-1": {"50%": 31, "90%": 104}, "percent_of_heat_by_frequency_cm-1": {"0 to 20": 22, "20 to 40": 44, "40 to 60": 15, "60 to 80": 6, "80 to 100": 3, "100 to 120": 2, "120 to 140": 1, "140 to 160": 1, "160 to 180": 1, "over 180": 5}, "percent_of_heat_by_branch": {"1": 19, "2": 25, "3": 25, "4": 4, "5": 2, "6": 2, "7 to 60": 24}, "modes_that_carry_the_most_heat": [{"branch": 3, "at": "q = (0, 0, 1/5)", "equivalent_wavevectors": 2, "frequency_cm-1": 23, "speed_km_per_s": 3.8, "lifetime_ps": 49, "percent_of_heat": 4.5}, {"branch": 3, "at": "q = (1/13, 0, −1/5)", "equivalent_wavevectors": 2, "frequency_cm-1": 26, "speed_km_per_s": 3.8, "lifetime_ps": 30, "percent_of_heat": 2.8}, {"branch": 3, "at": "q = (0, 1/5, 1/5)", "equivalent_wavevectors": 4, "frequency_cm-1": 34, "speed_km_per_s": 3.4, "lifetime_ps": 17, "percent_of_heat": 2.5}, {"branch": 2, "at": "q = (1/13, 0, 0)", "equivalent_wavevectors": 2, "frequency_cm-1": 11, "speed_km_per_s": 2.8, "lifetime_ps": 49, "percent_of_heat": 2.5}, {"branch": 2, "at": "q = (0, 0, 1/5)", "equivalent_wavevectors": 2, "frequency_cm-1": 15, "speed_km_per_s": 2.5, "lifetime_ps": 56, "percent_of_heat": 2.3}, {"branch": 3, "at": "q = (1/13, 0, 0)", "equivalent_wavevectors": 2, "frequency_cm-1": 15, "speed_km_per_s": 3.0, "lifetime_ps": 33, "percent_of_heat": 1.9}, {"branch": 3, "at": "q = (0, 1/5, 0)", "equivalent_wavevectors": 2, "frequency_cm-1": 21, "speed_km_per_s": 2.8, "lifetime_ps": 27, "percent_of_heat": 1.9}, {"branch": 2, "at": "q = (0, 1/5, 0)", "equivalent_wavevectors": 2, "frequency_cm-1": 19, "speed_km_per_s": 2.6, "lifetime_ps": 30, "percent_of_heat": 1.8}], "heat_capacity_weighted_anharmonic_linewidth_percent_of_frequency": 1.7, "cubic_forces_at_classical_thermal_displacements_percent_of_harmonic": 17, "four_phonon_percent_of_heat_carrying_phonons_scattering": 10, "tunnelling_percent_of_conductivity": 7}, "ground_state": {"method": "r²SCAN+rVV10", "program": "dft", "energy_above_hull_meV_per_atom": 20, "magnetic_order": "none"}, "notes_on_the_results": {"notes": ["The direction of the lowest principal value lies 2° from the normal to b and c.", "The conductivity would be 11% higher without four-phonon scattering, and unchanged in the relaxation-time approximation.", "Our own correction for the longest sound waves, which phono3py's mesh samples poorly, gives 14% of the conductivity.", "The grains' walls are taken to scatter every phonon. The conductivity in grains includes 0.11 W/(m K) of tunnelling, which was calculated again with the walls' scattering added to the modes' widths. The values by axis within one grain include tunnelling.", "Tunnelling isn't calculated again for the mean values without four-phonon scattering and with one isotope of each element, but is held at 0.11 W/(m K).", "By the fitted force constants, the lowest optical mode at Γ is 45 cm⁻¹, with 53% of its kinetic energy on As (39% on As1 and 15% on As2), 25% on Se and 22% on S (14% on S1); and the lowest mode of the waves that double the cell, at q = (0, 1/2, 0), is 29 cm⁻¹, moving the atoms mostly along a, with 51% of its kinetic energy on As (31% on As2 and 20% on As1), 29% on Se and 20% on S (11% on S1). Under 40 cm⁻¹ the fit can be off by tens of cm⁻¹, and can hide a weak instability. A mode can be low because its atoms are heavy, so these shares needn't show which atom is held most loosely.", "A separate calculation of its harmonic spectrum, by frozen waves, found no imaginary mode at its own wavevectors.", "The remaining notes are on the crystal's structure and ground state.", "The crystal's relaxation moved far from the starting structure.", "The crystal lies 20 meV per atom above another structure of this formula, one from our own calculations in space group P2_1/c too but with its atoms arranged differently."]}, "run_times": {"this_property": ["Drawing of randomly displaced supercells: 2 s on 4 vCPUs (AMD EPYC).", "r²SCAN+rVV10 single point, 74 runs: from 16 s (80 atoms, 4 k-points) to 57 s (100 atoms, 8 k-points) on 16 vCPUs, summing to 33 min.", "r²SCAN DFPT permittivity and Born charges with their ground state (20 atoms, 48 k-points, further k-points of its own for the field's response): 2.2 min on 16 vCPUs (AMD EPYC).", "phono3py and FourPhonon, phonon Boltzmann transport with three-phonon scattering and randomly sampled four-phonon processes, after a fit of force constants to given forces (20 atoms, 325 three-phonon q-points): 6.2 min on 16 vCPUs (AMD EPYC).", "Together these used 11 vCPU-hours."]}}